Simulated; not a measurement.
{"formula": "Sc10In3Sb3", "space_group": "P-62m", "property": "magnetic ground state among collinear orders", "method": {"name": "r²SCAN", "program": "dft", "known_error": "On metals with no moment on V to Ni or in an f shell in our tests, it told rightly whether a magnet has a net moment or is an antiferromagnet in 4 of 7, gave moments to 7 of 18 that have no magnetic order, and made weak magnets' moments several times too large. Its competing phases and elements may have used any of our builds. Put on one zero, their energies agreed within 0.13 meV per atom in nine of ten, but about one magnetic run in fifty ended in another state."}, "notes": ["The moments are spins alone, and a site's is that within a sphere whose radius is about 0.4 of its atom's shortest bond.", "A label such as Sc2 counts that element's sites, in the structure's order.", "The values with spin–orbit coupling rest on a further run, with no atom moved and the spins started along c. All the others leave it out."], "caution": "Some of these results are doubtful; see the notes after them.", "values": {"magnetic_order": "ferromagnetic", "kind_of_order_is_decided_in_this_method": false, "net_moment_μB_per_formula_unit": 1.22, "magnetisation_T": 0.038, "site_moments_μB": {"Sc2": 0.15, "Sc3": 0.07}, "spin_polarisation_at_fermi_level_percent": -12, "with_spin_orbit": {"sizes_of_spin_moments_μB": {"Sc": {"from": 0.01, "to": 0.17}}, "net_spin_moment_μB_per_formula_unit": 1.36}, "without_it_on_the_same_k_points": {"sizes_of_spin_moments_μB": {"Sc": {"from": 0.01, "to": 0.17}}, "net_spin_moment_μB_per_formula_unit": 1.36}, "list_of_orders": [{"order": "parallel spins", "energy_meV_per_magnetic_atom": 0}, {"order": "no moments", "energy_meV_per_magnetic_atom": 6.4}]}, "structure": {"cell": {"a": 8.416, "c": 6.088}, "sites": [["Sc", "3f", 0.2366, 0, 0], ["Sc", "3g", 0.7635, 0, 0.5], ["Sc", "4h", "1/3", "2/3", 0.2467], ["In", "3f", 0.6063, 0, 0], ["Sb", "3g", 0.3942, 0, 0.5]], "relaxed_in": "r²SCAN", "starting_structure": "a calculated one, made by putting other elements into a structure from the Materials Project or the Crystallography Open Database and relaxing it with the learned potential PET-OMat"}, "ground_state": {"method": "r²SCAN", "program": "dft", "energy_above_hull_meV_per_atom": 0}, "notes_on_the_results": {"notes": ["By their coarse meshes of k-points, the list's energies can be several meV off.", "The polarisation is averaged over about 0.1 eV, and is negative since it favours the minority spin.", "The magnetic order is undecided, since a rougher run with opposed spins, which are slight within the atomic spheres, ended near or below parallel spins and wasn't followed up. The values are for the lowest of the other states. DFT often gives a metal weak moments that the real one lacks, so this one's may not be real.", "No state is clearly lower than this one, of those found from seven collinear starts. The list's distances and energies, per magnetic atom, are from rougher runs with fewer k-points, on the structure relaxed from parallel spins. With the full k-points, and relaxed only where that promised a gain, the best other state lies 5.1 meV per magnetic atom higher. One rougher run, whose opposed spins are slight within the atomic spheres, ended 2.6 meV per magnetic atom above parallel spins, and isn't counted among the other states. So parallel spins may lead by less or not at all. The atoms that count as magnetic here are 3/10 of the Sc."]}}